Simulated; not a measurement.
{"formula": "Ba3Ga2Si4", "space_group": "C2/m", "property": "optical response and colour of a metal", "method": {"name": "r²SCAN", "program": "dft", "known_error": "In our tests on 21 metals, its reflectance near 633 nm missed the measured one by 4 percentage points in the median, but by 19 to 28 in copper, TiN and AuAl₂, and in an earlier test by 38 in VN."}, "notes": ["The spectrum is that of independent particles, without local fields or spin–orbit coupling. The free electrons' damping isn't calculated, but taken as 0.1 eV. The transitions between bands are smeared by 0.1 eV, and their lifetimes, which would smooth peaks and dips, are left out.", "A reflectance is a flat surface's at normal incidence, and the colour is that of its mirror reflection in daylight. They and ε are means over polarisations. The film is free-standing and has that mean ε, and the sunlight is AM1.5G. The sphere is far smaller than the wavelength, and a value for a range is a mean over photon energy. The dip is the lowest clear local minimum from 390 to 750 nm, and its place is only rough.", "The lowest plasmon is taken as the first energy at which ε₁ rises through zero with an ε₂ under 2, or under 5 if that zero is sharp. The strongest peak of energy loss can lie far higher. Over 8 eV ε₁ often grazes zero, so the plasmon can be many eV wide, and another zero could have counted. Its energy hasn't been tested against measurement."], "values": {"unscreened_plasma_energy_of_free_electrons_eV": 3.37, "least_unscreened_plasma_energy_over_polarisations_eV": 1.9, "polarisation_of_plasmon_and_onset": "in the direction in which the crystal conducts best", "lowest_plasmon_eV": 11.56, "interband_onset_eV": null, "reflectance_percent": {"450 nm": 37, "550 nm": 34, "633 nm": 30, "650 nm": 31}, "permittivity_at_633_nm": {"ε1": 5.3, "ε2": 7.1}, "dip_in_reflectance": {"wavelength_nm": 630, "reflectance_percent": 30}, "interband_ε2": {"0.5 eV": 28, "0.75 eV": 27, "1 eV": 21, "1.25 eV": 14, "1.5 eV": 8.3, "2 eV": 7.1, "3 eV": 12, "5 eV": 7.8}, "colour_CIELAB": {"L*": 65, "a*": -4, "b*": -4, "C*": 6}, "sunlight_absorbed_by_an_opaque_piece_percent": 55, "daylight_through_a_10_nm_film_percent": 41, "width_of_hyperbolic_range_eV": 0.0, "absorption_of_a_small_sphere_in_water_um2_per_um3": {"400 to 700 nm": 14, "700 to 1350 nm": 11}, "mean_interband_ε2_from_800_to_2500_nm": 19}, "structure": {"cell": {"a": 12.58, "b": 4.211, "c": 8.867, "beta": 89.5}, "sites": [["Ba", "2a", 0, 0, 0], ["Ba", "4i", 0.3339, 0, 0.3298], ["Ga", "4i", 0.392, 0, 0.7233], ["Si", "4i", 0.0609, 0, 0.3964], ["Si", "4i", 0.2814, 0, 0.9504]], "relaxed_in": "r²SCAN", "starting_structure": "a calculated one from the Alexandria database"}, "ground_state": {"method": "r²SCAN", "program": "dft", "energy_above_hull_meV_per_atom": 10, "magnetic_order": "none"}, "notes_on_the_results": {"notes": ["The free electrons' plasma energy is 3.37 eV (4.4 along b, 3.4 at 30° from c and 1.9 at 30° from a). The plasmon is given for light polarised in the direction in which the crystal conducts best. That polarisation's ε₁ first rises through zero at 1.47 eV, but with an ε₂ of 9.3 that is too damped to count as a plasmon. The lowest zero that is sharp, or has little loss, is the plasmon at 11.56 eV.", "Up to 8 eV, the mean ε₂ of the transitions between bands has a local peak of 13 at 3.2 eV. For light polarised in the direction in which the crystal conducts best, the ε₂ of the transitions between bands is already over 1 at 0.3 eV, the lowest energy that is looked at, so no onset is given. A clear window, in which it stays under 1 just above the plasmon, is looked for only where the plasmon lies under 5 eV.", "At 633 nm, depending on the polarisation, the reflectance runs from 24 to 34%, a contrast of 10 points.", "Between 0.5 and 5 eV, a small sphere of it in water absorbs with its most prominent peak at 1.75 eV, where its cross-section for each volume is 17 μm² per μm³ and ε is −0.98 + 5.6i for the polarisation that absorbs most. By 5 eV that cross-section has risen further, to 67. The sphere's plasmon needs ε₁ near −3.5 and a small ε₂.", "From 3.42 eV to 5.40 eV, ε₁ is negative for one polarisation and positive for another, and that is the widest of several such stretches. But to count as hyperbolic it has to be larger in size than ε₂ in both, and no such range is 0.05 eV wide. Within that stretch it comes nearest at 4.59 eV, where ε is −5.5 + 8.4i along b and 6.2 + 9.3i at 35° from a."]}, "run_times": {"this_property": ["r²SCAN single point with independent-particle optics (9 atoms, 240 k-points, 80 empty bands, k·p interpolation between the k-points): 72 min on 4 vCPUs (AMD EPYC)."]}}